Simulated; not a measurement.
{"formula": "Cs4Mo5O15(P2O7)", "space_group": "C222_1", "property": "effective masses", "method": {"name": "r²SCAN without spin–orbit coupling or phonons, as the bare bands' conductivity masses, averaged over each edge's carriers at 300 K", "program": "The DFT code and BoltzTraP2 26.3.1"}, "notes": ["A carrier's mass is the harmonic mean over directions.", "The distance to the next band is the least at one k-point, among the states within 0.1 eV of the edge.", "A density-of-states mass gives the effective density of states at 300 K, and can lie under the conductivity mass where a band isn't parabolic.", "Values are capped at 50 mₑ. A heavier mass is only rough, and the interpolation's noise can make it far too light.", "Coordinates of k are in the reciprocal axes of the conventional cell.", "The remaining notes are on the crystal's structure and ground state.", "In a wide-gap oxide of Ti, V, Nb, Ta, Mo or W, the gap in r²SCAN is typically 0 to 15% below the measured edge of absorption, by our tests."], "caution": "Some of these results are doubtful; see the notes after them.", "structure": {"cell": {"a": 6.647, "b": 20.632, "c": 18.078}, "sites": [["Cs", "4a", 0.0268, 0, 0], ["Cs", "4b", 0, 0.0892, 0.25], ["Cs", "8c", 0.0167, 0.269, 0.9028], ["Mo", "4b", 0, 0.2714, 0.25], ["Mo", "8c", 0.0095, 0.4773, 0.6468], ["Mo", "8c", 0.0589, 0.3645, 0.0968], ["P", "8c", 0.219, 0.0886, 0.7633], ["O", "4b", 0, 0.5421, 0.25], ["O", "4b", 0, 0.8812, 0.25], ["O", "8c", 0.037, 0.4512, 0.4192], ["O", "8c", 0.1208, 0.3224, 0.4515], ["O", "8c", 0.1467, 0.2976, 0.1641], ["O", "8c", 0.1687, 0.3564, 0.302], ["O", "8c", 0.1745, 0.4208, 0.6133], ["O", "8c", 0.1765, 0.2193, 0.2859], ["O", "8c", 0.1898, 0.4273, 0.1875], ["O", "8c", 0.2022, 0.0292, 0.8109], ["O", "8c", 0.2193, 0.4468, 0.8795], ["O", "8c", 0.2336, 0.1379, 0.5409]], "relaxed_in": "r²SCAN", "starting_structure": "a measured one from the Crystallography Open Database"}, "values": {"electron_mass_mₑ": 13, "electron_masses_by_direction_mₑ": {"along c": 8.6, "along a": 15, "along b": 24}, "electron_density_of_states_mass_mₑ": 7.5, "effective_density_of_conduction_states_at_300_K_per_cm3": 5.1e+20, "conduction_bottom_at": "zone-boundary point k = (0, 1, 0)", "distance_to_the_next_conduction_band_eV": 0.0, "hole_mass_mₑ": "over 50", "hole_masses_by_direction_mₑ": {"along a": 29, "along c": "over 50", "along b": "over 50"}, "hole_density_of_states_mass_mₑ": 13, "effective_density_of_valence_states_at_300_K_per_cm3": 1.1e+21, "valence_top_at": "Γ", "distance_to_the_next_valence_band_eV": 0.0}, "ground_state": {"method": "r²SCAN", "program": "dft", "energy_above_hull_meV_per_atom": 0, "magnetic_order": "none"}, "notes_on_the_results": {"notes": ["Holes, whose edge lies at Γ: 28.6 mₑ along a, 68 along c and 380 along b, with a harmonic mean of 57. Their density-of-states mass, with all bands and valleys, is 12.6 mₑ. At the edge's own wavevector, the next band lies 0.03 eV lower. Among the states within 0.1 eV of the edge, that vertical distance falls to zero.", "The interpolation failed our checks on a uniform k-mesh of 81 points, so these masses are from one of 144, with any finer points near the band edges."], "on_the_method": {"known_error": "We have no test on bands as narrow as its electrons' and holes', whose masses depend strongly on the functional, and whose real carriers often hop as small polarons."}}, "run_times": {"this_property": ["r²SCAN single point with band energies, 9 runs (66 atoms, 12 k-points): from 72 s (bands at 34 k-points) to 19 min (bands at 320 k-points) on 16 vCPUs (Intel Xeon), summing to 83 min.", "BoltzTraP2, band interpolation and Boltzmann transport, 2 runs (66 atoms, 30 bands): 4 s (20 irreducible k-points) and 5 s (220 irreducible k-points) on 4 vCPUs (Intel Xeon).", "Together these used 22 vCPU-hours."]}}